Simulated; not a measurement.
{"formula": "Al2Te2O7", "space_group": "C2/c", "property": "band gap", "method": {"name": "HSE06, without phonons or spin–orbit coupling, but for the values that name the coupling", "program": "dft", "known_error": "In our tests on crystals other than halides to which it gave 4 to 6 eV, HSE06 missed 14 measured band gaps by 0.4 eV on average, nearly always too narrow, and 28 edges of absorption by as much, either way."}, "notes": ["HSE06's band edges were sought on its k-mesh, at points where the ground state's bands lie at or near their edges, and where its own levels pointed to a narrower gap. So a place that symmetry doesn't fix is usually taken from those bands, and is only rough.", "The change that spin–orbit coupling makes to the gap is from HSE06 made self-consistent with it.", "Coordinates of k are in the reciprocal axes of the conventional cell."], "structure": {"cell": {"a": 7.378, "b": 7.46, "c": 11.446, "beta": 96.55}, "sites": [["Al", "8f", 0.0634, 0.1721, 0.488], ["Te", "8f", 0.2194, 0.4824, 0.1914], ["O", "4e", 0, 0.5909, 0.25], ["O", "8f", 0.0673, 0.048, 0.915], ["O", "8f", 0.0819, 0.3181, 0.0986], ["O", "8f", 0.2166, 0.3052, 0.5928]], "relaxed_in": "r²SCAN", "starting_structure": "a calculated one from the Alexandria database"}, "values": {"band_gap_eV": 4.23, "gap_type": "indirect, but nearly direct", "valence_top_at": "near k = (0.46, 0.04, −0.21)", "conduction_bottom_at": "zone-boundary point k = (0, 1, 0)", "least_direct_gap_eV": 4.24, "least_direct_gap_at": "zone-boundary point k = (0, 1, 0)", "band_gap_with_spin_orbit_eV": 4.21, "least_direct_gap_with_spin_orbit_eV": 4.22}, "ground_state": {"method": "r²SCAN", "program": "dft", "energy_above_hull_meV_per_atom": 93, "band_gap_eV": 3.4, "band_gap_with_spin_orbit_eV": 3.38, "magnetic_order": "none"}, "run_times": {"this_property": ["HSE06 single point with band energies, 2 runs (22 atoms): 11 s (16 k-points, bands at 1 k-point) and 21 s (18 k-points, bands at 6 k-points) on 16 vCPUs (AMD EPYC).", "HSE06+SOC single point with band energies (22 atoms, 16 k-points, bands at 1 k-point): 48 s on 32 vCPUs (AMD EPYC).", "Together these used 34 vCPU-minutes."]}}